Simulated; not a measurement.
{"step": "MoF6* → MoF5* + F*", "covered_by": "F*, 12 in the cell, or 10.7 a nm²", "face": "Mo(110)", "about": "Part of a network of reactions for the thermal atomic layer deposition of Mo on itself. The slab was cut from the crystal at rev-vdW-DF2's lattice (a = 3.149 Å), and is 6.7 Å thick, with its lowest 50% of atoms held. In rev-vdW-DF2's tests of this slab with Cl, CO and an adatom, a finer k-mesh than the energies' moved an energy of adsorption by up to 0.03 eV (1.5%), a wider cell (where the site was the same) by 0.02 eV (0.8%), and more held layers by 0.02 eV (0.9%), where the percentages are of those energies' mean size. ", "method": "Plane-wave PAW DFT in our DFT code. rev-vdW-DF2 made the structures and vibrations, from starts that learned potentials proposed, and r²SCAN+rVV10, optB88-vdW and RPBE are single points on those structures. optB88-vdW is close kin to rev-vdW-DF2, so their agreement shows little. RPBE has no dispersion, so it binds large fragments too weakly, to the slab and to each other. A star marks what is adsorbed. Energies are electronic, with no zero-point energy unless they say so. PET-MAD ran with D3 dispersion. The slab is Mo64, with its lowest 32 atoms held, in a cell of 1.12 nm² by 25 Å, with a dipole correction. Its k-mesh is 2×2 shifted for structures and 3×3 for energies, which are extrapolated from a Gaussian smearing of 0.2 eV. Each energy had a search for lower electronic states. rev-vdW-DF2's also tested for a magnet, and the other methods have spin only where it found one. In a bond or a structure the slab's atoms are marked (s) and the layer's (l), and z is from the slab's highest atom under the layer alone. Atoms count as bonded within 1.22 times the sum of their covalent radii plus 0.1 Å, and hollows of different stacking aren't told apart. Wavenumbers are with the slab held still, so by the reduced mass the stretch of a bond to one of its atoms is too low, by up to about half where that atom is much the lighter. The layer is held still too, so the stretch of a heavy atom's bond to one of its light atoms can be several times too low. The layer's copies are spectators, and whatever the equation names is added to them. Every structure has that same count, which stay whole on the slab but are arranged anew, and its energy is taken against the layer alone, as its own search arranged it, which needn't be the lowest way. What is added can squeeze the spectators into the rest of a small cell, which can cost more than on a wide face at this coverage. Only a metal atom that is added, bare or in a complex, may bond to spectators, and not if one of its ligands is their like. Any other bond to one counts as another species, and so as another step. Whether such a layer would form, or last at a process's temperature, isn't tested here. Each reactant and product is at its lowest found, in a cell of its own with the whole layer. But MoF6* was sought by landing the free molecule, so a lower form may lie behind a barrier. A path may pass through such a form, and the values still count from the given one.", "the_layer_alone_in_rev-vdW-DF2": {"copies_by_their_bonds": {"F to 3 Mo": 8, "F to 2 Mo": 4}}, "search": "The learned potential PET-MAD began 18 scans and 40 guesses with the bonds half made, tried tops in 64 further arrangements of the spectators, and refined the lowest. DFT tried 4 of its lowest paths, and a lower one may exist. Moves between sites, of the spectators too, are taken to be faster than the step.", "known_errors": ["Against 15 barriers of small molecules on Ru, Rh, Ir and NiAl, derived from measurements (three are those of functionals that match molecular beams, one of them RPBE), the mean absolute error was 0.41 eV (46% of the mean size) in rev-vdW-DF2, 0.50 (55%) in r²SCAN+rVV10, 0.35 (39%) in optB88-vdW and 0.16 (18%) in RPBE. On average rev-vdW-DF2 put the 7 from the gas 0.56 eV (77%) too low, the 5 splittings on the surface 0.29 eV (31%) too low and the 3 recombinations 0.28 eV (22%) too high. In rev-vdW-DF2, 29 differences between them of over 0.2 eV (0.87 on average) were 58% off, and 86% had the right sign. So rev-vdW-DF2 missed our pass mark (0.2 eV and 25%, with differences under 50% off and 85% right in sign). RPBE met it. Trends between faces are barely tested. No measured case had a halogen, a precursor or a large ligand, or was on Mo or a silicide.", "In all 26 whole reactions that were checked against tabulated enthalpies (of metal halides, carbonyls and RuO₄), all four methods put the way from the gaseous precursor to the film too far uphill, by a mean 1.6 to 1.9 eV a molecule (47% to 57% of the mean size). Their spread doesn't show this error, and how it's shared among the steps is unknown.", "That check is of clean faces. Among spectators only two values were checked, water's binding among O on Ru and CO's barrier to burning among O on Rh (with 0.44 of a layer, against the measured 0.5), and the mean absolute error was 0.18 eV (20% of the mean size) in rev-vdW-DF2, 0.33 (37%) in r²SCAN+rVV10, 0.18 (21%) in optB88-vdW and 0.27 (30%) in RPBE. These are too few for a pass.", "A lower arrangement may exist. A fragment that is no step's reactant has seldom had such a start.", "Of 161 random states and tops on covered faces, a search twice as long from another seed found one lower by over 0.1 eV for 29 (18%), by 1.12 eV at most, and only a higher one for 25. It found one for 1 of the 2 that had none.", "In 14 random cases with no spin in the narrower cells, VASP's r²SCAN+rVV10 gave the saddles' heights over their two ends within 0.008 eV of this program's on average (1.0% of their mean size), and 0.04 eV at worst."], "outcome": "The top is a saddle that was converged on DFT's forces, with a negative curvature along its mode. DFT relaxations from its two sides gave the structures before and after it. Those could stop at 0.05 eV/Å, so either may be a shelf and no true minimum. It's the highest point of a path of several stages, not all of which DFT followed. The reactants are still whole on both sides of this saddle, so it only changes how they're bound. A further search went on from there towards the products, and its top lies 0.12 eV lower in rev-vdW-DF2.", "top_above_the_reactants_eV": {"covered": {"rev-vdW-DF2": 0.29, "r²SCAN+rVV10": 0.18, "optB88-vdW": 0.31, "RPBE": 0.46, "range": "0.28 eV, 90% of their mean size (0.13 eV without RPBE)"}, "clean": {"r²SCAN+rVV10": 0.56, "optB88-vdW": 0.61, "RPBE": 0.3}}, "top_above_the_free_molecule_eV": {"covered": {"rev-vdW-DF2": -1.4, "r²SCAN+rVV10": -2.24, "optB88-vdW": -1.62, "signs": "agree"}, "clean": {"r²SCAN+rVV10": -2.82, "optB88-vdW": -2.2, "RPBE": -1.16}}, "top_above_the_products_eV": {"covered": {"rev-vdW-DF2": 1.52, "r²SCAN+rVV10": 1.45, "optB88-vdW": 1.29, "RPBE": 0.93, "range": "0.59 eV, 45% of their mean size (0.23 eV without RPBE)"}, "clean": {"r²SCAN+rVV10": 2.48, "optB88-vdW": 2.42, "RPBE": 1.92}}, "reaction_energy_eV": {"covered": {"rev-vdW-DF2": -1.23, "r²SCAN+rVV10": -1.27, "optB88-vdW": -0.99, "RPBE": -0.47, "range": "0.80 eV, 81% of their mean size (0.28 eV without RPBE)", "signs": "agree"}, "clean": {"rev-vdW-DF2": -1.88, "r²SCAN+rVV10": -1.93, "optB88-vdW": -1.82, "RPBE": -1.62}}, "rise_of_the_top_from_the_clean_face_eV": {"r²SCAN+rVV10": 0.58, "optB88-vdW": 0.58, "signs": "agree"}, "rates": {"about": "By transition-state theory, at kT/h over the highest in free energy of the top and the two sides, with no tunnelling, diffusion or count of equivalent paths. Where two fragments meet, a constant is per site, and is to be multiplied by both coverages. The adsorbate's atoms vibrate harmonically on a rigid slab, with imaginary modes and those under 50 cm⁻¹ raised to that, which understates the entropy of what is loosely bound. They leave out the layer's own vibrations and the entropy of its arrangements.", "°C": [200, 300, 400], "forward": {"rev-vdW-DF2_zero_point_change_to_the_top_eV": 0.0, "rev-vdW-DF2_prefactor_over_the_top_at_300_°C_per_s": "1.2e+12", "log10_rate_constant_per_s": {"rev-vdW-DF2": [8.9, 9.5, 9.8], "r²SCAN+rVV10": [10.1, 10.4, 10.7], "optB88-vdW": [8.8, 9.3, 9.7], "RPBE": [7.1, 8.0, 8.6], "range": [3.0, 2.4, 2.1], "range_without_RPBE": [1.3, 1.1, 1.0]}}, "backward": {"rev-vdW-DF2_zero_point_change_to_the_top_eV": -0.02, "rev-vdW-DF2_prefactor_over_the_top_at_300_°C_per_s": "3.6e+13", "log10_rate_constant_per_s": {"rev-vdW-DF2": [-2.4, 0.4, 2.4], "r²SCAN+rVV10": [-1.7, 1.0, 2.9], "optB88-vdW": [0.0, 2.4, 4.1], "RPBE": [3.8, 5.6, 6.8], "range": [6.2, 5.2, 4.4], "range_without_RPBE": [2.4, 2.0, 1.7]}}, "from_the_gas": {"about": "Of an ideal gas that is trapped at every collision, and then either leaves or takes this step, on 15 sites a nm². It assumes a free way to where the path begins, which may be a ready hole in the layer, so the real chance may be orders of magnitude lower.", "collisions_per_site_and_s_at_10_Pa": [5600.0, 5100.0, 4700.0], "log10_chance_per_collision_if_the_way_in_is_free": {"rev-vdW-DF2": [0.0, 0.0, 0.0], "r²SCAN+rVV10": [0.0, 0.0, 0.0], "optB88-vdW": [0.0, 0.0, 0.0], "RPBE": [-3.3, -3.3, -3.3], "range": [3.3, 3.3, 3.3], "range_without_RPBE": [0.0, 0.0, 0.0]}}}, "in_rev-vdW-DF2": {"apart": {"MoF6*": "F to 1 Mo (×2); F to 2 Mo", "MoF5*": "Mo to 4 Mo; F to 1 Mo (×4)", "F*": "F to 3 Mo"}, "along_the_path": {"before": {"eV_against_the_top_on_the_structures_mesh": -0.26, "parting_Mo1–F3_Å": 2.15, "bonded": "F to 2 Mo; F to 1 Mo (×2)"}, "top": {"eV_against_the_top_on_the_structures_mesh": 0.0, "parting_Mo1–F3_Å": 2.15, "bonded": "Mo to 1 Mo; F to 2 Mo; F to 1 Mo (×2)"}, "after": {"eV_against_the_top_on_the_structures_mesh": -0.17, "parting_Mo1–F3_Å": 2.17, "bonded": "Mo to 2 Mo; F to 2 Mo (×2); F to 1 Mo"}}, "at_the_top": {"bonds_to_the_slab_Å": {"Mo1–Mo(s)": [3.39], "F3–Mo(s)": [2.16, 2.33], "F4–Mo(s)": [2.12], "F6–Mo(s)": [2.13]}, "own_bonds_Å": {"Mo1–F2": 1.83, "Mo1–F3": 2.15, "Mo1–F4": 2.11, "Mo1–F5": 1.86, "Mo1–F6": 2.03, "Mo1–F7": 1.84}, "bader_charge_e": -1.17, "bader_charges_e": {"Mo1": 2.51, "F2": -0.52, "F3": -0.7, "F4": -0.7, "F5": -0.55, "F6": -0.68, "F7": -0.53}, "work_function_eV": {"the_layer_alone": 5.59, "with_it": 6.38}, "moment_of_the_cell_μB": 1.36, "wavenumbers_cm-1": "89i 45 63 79 108 116 152 168 188 210 230 244 316 327 338 355 372 421 641 676 680", "to_the_nearest_spectators_Å": ["F3–F(l) 2.48", "F4–F(l) 2.49", "F6–F(l) 2.56"], "structure_Å": "Mo1 0.00 0.00 3.10; F2 -1.54 -0.16 4.09; F3 1.70 -0.20 1.81; F4 -1.14 1.48 2.12; F5 0.97 -1.22 4.13; F6 -0.49 -1.62 1.99; F7 0.86 1.44 3.86; Mo(s) -1.22 0.91 0.08; Mo(s) 2.17 -1.68 0.06; Mo(s) 1.27 0.88 -0.01; Mo(s) -0.29 -1.78 -0.13; F(l) 4.10 -0.67 1.41; F(l) -2.89 -0.10 1.30; F(l) -2.68 -2.87 1.54"}}, "notes": ["On the clean face, the saddle's mode hardly changes the reacting Mo–F distance, so it's mainly another motion, such as a turn, a slide or an approach to the slab."], "doubts": ["The barrier to getting through the layer from the gas has no estimate here, and may be what limits this step.", "Some of these results are doubtful; see the notes after them."], "notes_on_the_results": {"doubts": ["In rev-vdW-DF2 2 of 6 starts of MoF5* didn't stay as they were. The lowest of those became MoF4* + F*, 0.27 eV above the given state, which may be short-lived.", "On PET-MAD 8 of 56 starts of MoF5* broke up, so it may split where it reaches the slab, as most of those starts put it in a ready hole in the layer. Its state is only the lowest that stayed whole.", "In rev-vdW-DF2 4 of 5 starts of MoF5* on the clean face didn't stay as they were. The lowest of those became MoF4* + F*, 0.76 eV below the given state, which may be short-lived.", "On PET-MAD 55 of 64 starts of MoF5* on the clean face broke up, so it may split as it lands. Its state is only the lowest that stayed whole."]}, "run_times": ["a search for a fragment's layers with the learned potential PET-MAD (90 atoms): 5,253 s on 16 vCPUs (AMD EPYC).", "anneals by molecular dynamics, and relaxations with a learned potential, and not DFT (76 atoms): 202 s on one shared H100.", "relaxations with a learned potential, and not DFT (76 atoms): 2 s on one shared H100.", "rev-vdW-DF2 relaxation of a slab in our DFT code, 5 runs (76 atoms): 44 to 206 s each on 16 vCPUs (AMD EPYC, Intel Xeon).", "rev-vdW-DF2 single point on a slab in our DFT code, with a search for lower electronic states, 4 runs (76 to 83 atoms): 30 to 1,179 s each on 16 vCPUs (AMD EPYC, Intel Xeon).", "a search for a fragment's poses with the learned potential PET-MAD (71 atoms): 204 s on 16 vCPUs (AMD EPYC).", "a search for a step's saddles with the learned potential PET-MAD, 3 runs (71 to 83 atoms): 1,668 to 2,233 s each on 16 vCPUs (AMD EPYC, Intel Xeon).", "a search for a fragment's poses among spectators with the learned potential PET-MAD (83 atoms): 585 s on 16 vCPUs (Intel Xeon).", "rev-vdW-DF2 search for a saddle and its ends in our DFT code, with the learned potential PET-MAD choosing the steps, 2 runs (83 atoms): 3,005 to 10,926 s each on 16 vCPUs (Intel Xeon).", "r²SCAN+rVV10 single point on a slab in our DFT code, with a search for lower electronic states, 2 runs (76 to 83 atoms): 131 to 864 s each on 16 vCPUs (AMD EPYC, Intel Xeon).", "optB88-vdW single point on a slab in our DFT code, with a search for lower electronic states, 2 runs (76 to 83 atoms): 52 to 432 s each on 16 vCPUs (AMD EPYC).", "RPBE single point on a slab in our DFT code, with a search for lower electronic states, 2 runs (76 to 83 atoms): 64 to 268 s each on 16 vCPUs (AMD EPYC).", "rev-vdW-DF2 force constants of an adsorbate by finite differences in our DFT code, 2 runs (83 atoms): 593 to 1,192 s each on 16 vCPUs (AMD EPYC, Intel Xeon)."]}